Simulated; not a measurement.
{"formula": "Ba2V2O5", "space_group": "P4/mmm", "property": "orbital make-up of the electronic states", "method": {"name": "r²SCAN+U (U = 1 eV on V), with Löwdin's projections of the states", "program": "our DFT code", "known_error": "In our tests on eleven compounds of Cr to Ni, VASP's U, which acts on other orbitals than our DFT code's, gave the d states 1 to 9 points more of the valence edge, in one made the lowest empty state another band's, and moved the d states' centre up by up to 0.4 eV and the anion's p down by up to 0.6 in the five where those were compared, while another choice of orbitals often changes a share by 10 to 60% of itself."}, "notes": ["Our DFT code projects the states on free atoms' orbitals, made orthogonal by Löwdin's method, and our own script averages over energy, so counts and shares are approximate.", "A shell's centre is the mean energy of the middle 80% of its filled states, over all its element's atoms, and its marks are the means around their 10% and 90% points. Its count includes its share of the bonds, so a formally empty shell has one too.", "What a shell has below the lowest energy that is counted, as in the 2s bands of N, O and F, is left out, so its count can be short.", "Energies are from the Fermi level, and states are counted down to −12 eV, or −17 for Ba 5p. A shell may have gaps between its marks, so its centre is a mean and needn't be a level. Weight in a distant band can pull a mark far out, and the centre too.", "The U lowers the filled states of the shell that it acts on and raises the empty ones, so these figures depend on its size.", "Densities of states are of both spins, and are converged to about 5%, except beside narrow peaks and in dips. Those at the Fermi level are averaged over about 0.1 eV, so beside a steep edge they take in its tail.", "The rest of the states lies in shells that aren't named, such as most elements' outer s, or in no orbital, as between the atoms. Most metals' empty p shells aren't projected on, so their neighbours' counts and shares take in part of that weight.", "The empty d shell of Ba is projected on for the shares, and not for the counts.", "The d shell of Ba is wide enough to take in part of the neighbours' states, so its weight at the Fermi level can be too high.", "These states are calculated without spin–orbit coupling, which would split Ba 5p.", "The remaining notes are on the crystal's structure and ground state.", "r²SCAN+U can choose the wrong magnetic order, or give one to a crystal that really has none."], "caution": "The crystal's structure or ground state is in some doubt; see the notes after the results.", "values": {"filled_shells": {"Ba 5p": {"electrons_per_atom": 5.9, "centre_eV": -12.51, "lower_mark_eV": -12.9, "upper_mark_eV": -11.0}, "V 3d": {"electrons_per_atom": 3.2, "centre_eV": -2.83, "lower_mark_eV": -5.4, "upper_mark_eV": -0.3}, "O 2p": {"electrons_per_atom": 5.1, "centre_eV": -4.08, "lower_mark_eV": -5.6, "upper_mark_eV": -2.4}}, "states_at_the_fermi_level_per_eV_per_atom": 0.28, "mean_states_per_eV_per_atom_in_ranges_from_the_fermi_level": {"−1.5 to 0 eV": 0.3, "−0.3 to 0 eV": 0.35, "0 to 0.3 eV": 0.14, "0 to 1.5 eV": 0.25}, "shares_at_the_fermi_level_percent": {"V 3d": 66, "O 2p": 26, "Ba 5d": 6, "the rest": 2}, "states_at_the_fermi_level_per_eV_per_atom_of_its_element": {"Ba 5d": 0.075, "V 3d": 0.83, "O 2p": 0.13}}, "structure": {"cell": {"a": 3.963, "c": 8.208}, "sites": [["Ba", "1a", 0, 0, 0], ["Ba", "1b", 0, 0, 0.5], ["V", "2h", 0.5, 0.5, 0.2369], ["O", "1c", 0.5, 0.5, 0], ["O", "4i", 0, 0.5, 0.2685]], "relaxed_in": "r²SCAN+U (U = 1 eV on V)", "starting_structure": "a calculated one from the Materials Project"}, "ground_state": {"method": "r²SCAN+U", "program": "our DFT code", "energy_above_hull_meV_per_atom": 105, "magnetic_order": "antiferromagnetic"}, "notes_on_the_results": {"notes": ["Within 1.5 eV of the Fermi level the density of states, per eV and atom and averaged over about 0.1 eV, is highest (1.09) at −0.80 eV. It stays above half of that from −0.88 to −0.68 eV. Unaveraged, it is under 0.002, as in a gap or a very light band, from about −1.87 to −0.87 eV.", "The remaining notes are on the crystal's structure and ground state.", "Another structure of this formula, one from the Materials Project in space group Cmme, lies 10 meV per atom below the crystal.", "The lowest calculated mixture of competing phases rests on the fitted energy of V, with which that metal's compounds are usually off by 0.1 eV for each of its atoms, and seldom by over 0.3. Alloys and other metal-rich compounds of V are left out in r²SCAN+U, and one of them might lower the mixture.", "The electrons with a U may settle in several states, and this is the lowest that a search found in this cell.", "The crystal comes out as a metal with its U, which suits insulators: a U favours moments, and an order of charges or orbitals that would open a gap can be missed."]}, "run_times": {"this_property": ["Our DFT code, r²SCAN+U single point with density of states, 2 runs (9 atoms, 405 k-points, 2,312-point k-mesh for the density of states, spin-polarised): 29 to 36 s each on 16 vCPUs (AMD EPYC).", "Of these, the runs added for the analysis of the shells (methods run: r²SCAN+U) used 9.6 vCPU-minutes.", "Of these, the runs added for the analysis of the Fermi level (methods run: r²SCAN+U) used 7.7 vCPU-minutes.", "A calculation may also rest on runs that weren't added for it."]}}